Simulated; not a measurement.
{"formula": "BaZr(AsO4)2", "space_group": "C2/m", "property": "phonon spectrum", "method": {"name": "harmonic phonons by finite displacements in r²SCAN", "program": "Our DFT code for the forces and phonopy 4.13 for the interpolation, with our own scripts for the force constants and sums", "known_error": "In our tests of r²SCAN, 11 of 136 crystals with a measured structure had an imaginary mode, and in 7 crystals whose lowest mode was at 20i to 73i cm⁻¹, VASP's lay within 9 cm⁻¹ of it."}, "notes": ["The force constants are from frozen waves at 6 distinct wavevectors, on a superlattice that is at least 10 Å across.", "The LO–TO splitting is from Born charges and ε∞ found by perturbation theory in our DFT code with r²SCAN.", "The optical frequencies at Γ are without the shift of the longitudinal modes.", "The zone's boundary is listed only where a wave doubles the cell.", "The dispersion's lines are in the reciprocal axes of the conventional cell, and run from Γ up to the wave that doubles the primitive cell. A point with * is interpolated, which is least sure for the lowest branches, and can make a real mode imaginary. At ζ = 0 the longitudinal modes have their shift for that direction.", "A negative frequency is an imaginary one.", "Wavevectors q are in the reciprocal axes of the conventional cell.", "The remaining notes are on the crystal's structure and ground state.", "The gap in r²SCAN is typically 20 to 30% too narrow, by our tests."], "caution": "Some of these results are doubtful; see the notes after them.", "structure": {"cell": {"a": 8.633, "b": 5.59, "c": 7.992, "beta": 93.53}, "sites": [["Ba", "2a", 0, 0, 0], ["Zr", "2c", 0, 0, 0.5], ["As", "4i", 0.3689, 0, 0.7183], ["O", "4i", 0.233, 0, 0.5587], ["O", "4i", 0.3069, 0, 0.9104], ["O", "8j", 0.0199, 0.2527, 0.3067]], "relaxed_in": "r²SCAN", "starting_structure": "a calculated one from the Materials Project"}, "values": {"has_imaginary_modes": true, "most_imaginary_frequency_cm-1": -43, "most_imaginary_at": "q = (1, 0, 1/2)", "highest_frequency_cm-1": 973, "optical_frequencies_at_gamma_cm-1": [20, 65, 99, 102, 113, 114, 151, 160, 168, 174, 218, 227, 234, 293, 308, 326, 326, 354, 366, 375, 377, 404, 416, 469, 505, 756, 785, 789, 817, 863, 890, 892, 951], "highest_longitudinal_frequency_at_gamma_cm-1": 958, "frequencies_at_zone_boundary_cm-1": {"q = (1, 0, 1/2)": [-43, 55, 70, 86, 102, 105, 110, 115, 117, 149, 159, 180, 195, 216, 222, 231, 252, 277, 326, 326, 360, 381, 403, 408, 409, 426, 474, 519, 757, 784, 805, 868, 885, 886, 887, 960], "q = (0, 0, 1/2)": [-32, 43, 52, 54, 74, 85, 100, 102, 141, 148, 163, 165, 187, 212, 225, 241, 278, 316, 327, 352, 353, 375, 376, 378, 401, 419, 504, 523, 757, 784, 790, 816, 886, 893, 943, 951], "q = (1/2, 1/2, 0)": [-30, 46, 60, 79, 95, 102, 118, 124, 158, 165, 170, 179, 199, 206, 237, 248, 256, 289, 313, 325, 353, 362, 377, 412, 435, 450, 471, 488, 777, 792, 806, 872, 876, 884, 890, 961], "q = (1, 0, 0)": [-13, 43, 66, 78, 84, 92, 106, 128, 142, 144, 149, 180, 195, 214, 225, 236, 265, 269, 325, 344, 345, 381, 390, 409, 414, 426, 492, 507, 757, 785, 805, 874, 877, 885, 887, 966], "q = (1/2, 1/2, 1/2)": [46, 49, 63, 78, 103, 105, 110, 132, 150, 157, 170, 178, 199, 206, 242, 244, 258, 288, 314, 326, 352, 363, 372, 412, 429, 452, 478, 485, 777, 797, 806, 867, 875, 879, 892, 960]}, "dispersion_cm-1": {"(ζ, 0, 0)": {"ζ = 0": [0, 0, 0, 20, 72, 99, 102, 113, 115, 151, 162, 168, 174, 227, 234, 266, 293, 318, 326, 326, 354, 375, 377, 404, 416, 428, 471, 505, 756, 785, 817, 856, 867, 892, 945, 951], "ζ = 1/2*": [-11, 38, 38, 59, 80, 89, 106, 118, 121, 152, 156, 189, 193, 211, 228, 239, 271, 294, 324, 325, 375, 377, 382, 405, 417, 423, 473, 515, 756, 785, 808, 867, 871, 888, 905, 972], "ζ = 1": [-13, 43, 66, 78, 84, 92, 106, 128, 142, 144, 149, 180, 195, 214, 225, 236, 265, 269, 325, 344, 345, 381, 390, 409, 414, 426, 492, 507, 757, 785, 805, 874, 877, 885, 887, 966]}, "(0, ζ, 0)": {"ζ = 0": [0, 0, 0, 55, 65, 102, 103, 113, 114, 151, 160, 168, 175, 218, 227, 285, 293, 308, 326, 354, 366, 375, 377, 388, 404, 416, 469, 505, 785, 789, 817, 863, 889, 890, 892, 951], "ζ = 1/2*": [-25, 41, 78, 89, 92, 109, 124, 129, 153, 161, 165, 190, 190, 203, 237, 248, 269, 288, 315, 324, 352, 358, 365, 424, 426, 449, 475, 486, 785, 790, 807, 867, 879, 883, 893, 956], "ζ = 2/3*": [-38, 27, 84, 87, 89, 112, 123, 128, 156, 160, 168, 173, 186, 208, 234, 249, 270, 276, 310, 327, 354, 365, 369, 422, 423, 446, 479, 496, 773, 789, 808, 870, 878, 881, 890, 959], "ζ = 1": [-13, 43, 66, 78, 84, 92, 106, 128, 142, 144, 149, 180, 195, 214, 225, 236, 265, 269, 325, 344, 345, 381, 390, 409, 414, 426, 492, 507, 757, 785, 805, 874, 877, 885, 887, 966]}, "(0, 0, ζ)": {"ζ = 0": [0, 0, 0, 20, 65, 99, 102, 113, 134, 151, 168, 170, 174, 219, 227, 234, 293, 308, 326, 351, 354, 375, 376, 377, 404, 416, 505, 522, 756, 785, 789, 817, 887, 892, 943, 951], "ζ = 1/4*": [-19, 26, 35, 48, 61, 94, 102, 109, 137, 149, 165, 169, 180, 219, 222, 239, 285, 313, 326, 352, 353, 375, 376, 377, 402, 417, 504, 522, 757, 784, 789, 817, 887, 892, 943, 951], "ζ = 1/2": [-32, 43, 52, 54, 74, 85, 100, 102, 141, 148, 163, 165, 187, 212, 225, 241, 278, 316, 327, 352, 353, 375, 376, 378, 401, 419, 504, 523, 757, 784, 790, 816, 886, 893, 943, 951]}}, "density_of_states": {"bin_width_cm-1": 50, "percent_of_modes": [4, 9, 11, 10, 8, 6, 6, 9, 7, 4, 2, 0, 0, 0, 0, 6, 3, 10, 1, 3], "percent_imaginary": 1.1}, "mean_frequency_cm-1": null, "zero_point_energy_meV_per_atom": null, "vibrational_entropy_J_per_K_mol_atoms": null, "isochoric_heat_capacity_J_per_K_mol_atoms": null}, "ground_state": {"method": "r²SCAN", "program": "our DFT code", "energy_above_hull_meV_per_atom": 0, "magnetic_order": "none"}, "notes_on_the_results": {"notes": ["There are imaginary modes at 4 of the 6 wavevectors that were calculated. The lowest calculated mode is 43i cm⁻¹ at q = (1, 0, 1/2). It has 69% of its kinetic energy on Ba and 29% on O, and moves the atoms mostly along b. Ba moves furthest. So the crystal would distort at 0 K, unless zero-point motion prevents it. Heat can make such a structure stable, which harmonic phonons can't show.", "The sums over the modes don't count as values, since they need every mode to be real. With every imaginary mode, which is 1.1% of all, taken as a real one of the same size, the sums over the zone give a mean frequency of 376 cm⁻¹, a zero-point energy of 70.0 meV per atom, and at 298 K an entropy of 23.0 and a heat capacity of 18.5 J/(K·mol of atoms). The lowest gap in the spectrum runs from 452 to 466 cm⁻¹."]}, "run_times": {"this_property": ["Our DFT code, r²SCAN single point, 101 runs: from 16 s (12 atoms, 64 k-points) to 47 s (24 atoms, 32 k-points) on 4 vCPUs (AMD EPYC), summing to 56 min.", "Our DFT code, r²SCAN DFPT permittivity and Born charges with their ground state (12 atoms, 48 k-points, further k-points of its own for the field's response): 11 s on 16 vCPUs (AMD EPYC).", "phonopy, phonon spectrum and thermal properties from given force constants (12 atoms): 7 s on 4 vCPUs (Intel Xeon).", "phonopy, phonon density of states from given force constants (12 atoms): 3 s on 4 vCPUs (Intel Xeon).", "phonopy, phonon dispersion from given force constants (12 atoms): 1 s on 4 vCPUs (Intel Xeon).", "Together these used 3.8 vCPU-hours."]}}